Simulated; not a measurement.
{"material": "amorphous SiO₂/largely crystalline HfO₂ with an oxide layer of 50% Ce and 50% Li", "family": "dipole layers between amorphous silica and largely crystalline hafnia", "design": {"dopant": "Li", "codopant": "Ce", "share": 50}, "added_cations_1e14_per_cm2": {"Ce": 3.63, "Li": 3.63}, "method": "Learned potentials made this structure. NEP89 quenched the two films, and PET-MAD relaxed them, and then, with every mass set to 25 u, melted the middle of the stack at 5000 K, held it at 3200 K for 4.5 ps, cooled it to 1400 K in 9 ps and then to 100 K, and relaxed it. r²SCAN at 500 eV (PAW, Γ point, dipole correction) then relaxed it for up to 12 steps, towards 0.12 eV/Å. Atoms tagged 0 stayed where the potentials put them, and those tagged 2 moved as one body. The undoped stacks' and crystalline oxides' values were calculated beforehand in the DFT code, with the same PAW files. A threshold shift is the vacuum step of a blank, which is the same stack with a layer of HfO₂, less this stack's.", "check_against_measurements": "This method missed its check: for six elements, differences between mean shifts were 0.32 V off, where 0.25 was allowed and predicting no change gives 0.44. That supports a large change's direction, and not its size. The other quantities are unchecked. No measured shift was compared for Ce. No measured shift was compared for Li.", "limits": "There is no silicon channel, gate metal or fixed charge, and the layer was put at the interface by hand. The potentials have no explicit long-range electrostatics. PET-MAD's energies favour large dipoles more than r²SCAN's do, so it probably exaggerates differences between layers. The slab's free faces can set its gap. The melt's height is fixed by an assumed volume for each oxide, which the added thickness mostly repeats.", "note": "This is one small glass. Its step scatters from glass to glass by 0.6 to 1.2 V, depending on the layer, so only the mean of many is a prediction. A state's shares are as the DFT code divides it among the atoms, and another division would give other shares.", "zero_of_the_shifts": "The blank only adds HfO₂ to HfO₂, which should shift nothing, yet its vacuum step lies 0.26 ± 0.05 V from that of the stack with no layer, for an unknown cause. So the zero of these shifts is unsure by about that much, and those from the blank were mostly more negative than the measured ones.", "threshold_shift_of_all_cells_V": {"mean": -0.729, "standard_error": 0.064, "cells": 121, "mean_from_the_stack_with_no_layer": -0.467}, "r2SCAN": {"vacuum_step_hafnia_less_silica_eV": 0.655, "slab_gap_eV": 0.446, "highest_filled_state_shares": {"O": 0.95, "Si": 0.0, "Hf": 0.04, "Li": 0.0, "Ce": 0.0}, "lowest_empty_state_shares": {"O": 0.04, "Si": 0.0, "Hf": 0.0, "Li": 0.0, "Ce": 0.96}, "threshold_shift_V": -1.944, "largest_force_left_eV_per_angstrom": 0.199, "dopants": {"Ce": {"effective_coordination_number": 5.28, "oxygen_bond_angstrom": 2.266, "share_of_its_oxygens_on_Si": 0.39, "share_of_its_oxygens_on_Hf": 0.7}, "Li": {"effective_coordination_number": 3.06, "oxygen_bond_angstrom": 1.96, "share_of_its_oxygens_on_Si": 0.71, "share_of_its_oxygens_on_Hf": 0.5}}, "Si_O_Si_bridges": 41, "oxygens_on_one_Si": 14, "O_O_bonds": 0}, "structure_from_the_learned_potentials": {"cell_angstrom": [10.5, 10.5, 28.0], "elements": "O O O Si O Si Si Si Si O O O Si O O Si O O Si O Si O O Si O Si O Si O Si O O O O O Si O O Si O Si O O O O O O Si O O O O O O O Si O Si Si Si Si O Si O O O O O Si O O O O Hf O Hf Hf O O O O O O O O O Hf Hf O O O Hf O Hf O O O O Hf O Hf O O O Hf O Hf Hf O O O O Hf Hf Hf O Hf Hf O Hf O O O Hf Hf Hf O O O Hf O Hf O O O O O O O O Hf O O O O O Li Ce O O O Ce O O Ce Li Li Li O Ce O O", "tags": "101001111001011111000011000010001111110101010010000100011110101101010100221221221222211121211122222122112111212212211112111122121221112121111222111111111111111111", "positions_angstrom": [[7.352, 7.846, 9.439], [8.64, 5.703, 7.361], [2.453, 9.866, 8.915], [5.654, 4.928, 6.551], [6.681, 10.021, 8.661], [6.318, 1.06, 8.866], [0.6, 2.618, 10.692], [5.87, 7.963, 10.13], [1.577, 4.802, 9.065], [6.353, 4.644, 7.998], [8.553, 8.902, 7.243], [4.435, 3.42, 11.179], [1.719, 0.686, 8.342], [9.044, 9.414, 12.788], [9.545, 2.313, 11.148], [9.75, 8.893, 11.421], [5.196, 1.297, 9.96], [1.492, 2.961, 11.977], [2.967, 1.622, 5.773], [2.766, 3.223, 5.462], [8.082, 9.222, 8.74], [2.188, 3.916, 7.831], [0.868, 9.16, 11.61], [5.305, 2.105, 11.368], [8.873, 7.211, 5.214], [7.969, 4.474, 8.208], [9.904, 9.843, 5.202], [2.728, 4.519, 6.416], [2.774, 5.165, 10.064], [0.227, 0.651, 5.743], [0.451, 7.987, 6.584], [4.494, 1.259, 5.28], [7.692, 5.418, 12.23], [9.218, 9.519, 9.908], [8.181, 4.232, 9.796], [3.17, 8.425, 9.048], [1.233, 1.53, 9.646], [6.374, 7.037, 13.596], [8.563, 2.838, 5.82], [6.885, 2.579, 11.627], [8.208, 5.837, 5.79], [7.708, 1.71, 9.367], [2.876, 1.287, 7.367], [7.837, 2.94, 17.228], [8.455, 3.114, 7.434], [5.592, 3.574, 5.686], [4.788, 0.992, 12.42], [9.53, 8.482, 6.03], [0.432, 0.506, 7.359], [6.58, 5.996, 5.743], [1.726, 0.815, 5.081], [2.783, 7.861, 10.495], [4.114, 5.325, 6.677], [0.811, 6.047, 8.37], [7.326, 1.817, 5.405], [2.211, 8.296, 11.957], [5.858, 9.5, 13.673], [8.908, 1.806, 16.589], [4.898, 9.844, 12.468], [1.43, 6.865, 7.118], [6.19, 5.935, 12.392], [1.761, 5.754, 5.967], [8.102, 2.717, 10.565], [0.41, 3.986, 9.81], [8.563, 4.352, 5.134], [5.63, 9.178, 11.17], [5.712, 1.647, 7.518], [4.775, 8.187, 8.962], [5.797, 2.002, 5.948], [2.092, 6.877, 12.762], [2.737, 7.598, 7.748], [9.898, 2.016, 5.439], [8.209, 3.186, 21.106], [9.683, 10.185, 22.49], [5.296, 4.021, 15.715], [9.684, 3.185, 22.49], [1.845, 8.435, 21.387], [6.906, 8.217, 19.255], [0.478, 4.933, 22.858], [2.958, 6.685, 21.103], [6.894, 5.005, 19.292], [5.679, 6.687, 20.909], [8.537, 1.436, 22.919], [3.286, 4.935, 22.917], [8.207, 6.688, 21.107], [5.618, 6.519, 10.928], [6.236, 3.174, 18.709], [1.837, 6.676, 15.059], [0.478, 8.436, 22.861], [9.181, 6.245, 17.758], [5.678, 10.185, 20.909], [2.329, 10.236, 15.369], [1.46, 6.778, 16.982], [0.54, 6.935, 18.661], [0.432, 3.184, 20.902], [5.727, 1.435, 22.866], [2.961, 3.185, 21.102], [8.538, 8.437, 22.919], [4.432, 3.184, 22.493], [7.724, 5.261, 15.164], [7.096, 1.436, 21.394], [3.285, 1.436, 22.916], [9.711, 8.734, 18.25], [1.6, 5.127, 19.249], [7.097, 4.936, 21.393], [6.643, 9.687, 17.169], [7.962, 8.029, 17.536], [4.679, 2.14, 15.908], [0.429, 10.184, 20.904], [8.041, 8.337, 15.446], [0.43, 6.686, 20.904], [8.539, 4.938, 22.918], [9.305, 4.868, 16.303], [7.094, 8.437, 21.396], [1.848, 4.934, 21.387], [9.526, 2.878, 15.412], [6.736, 10.221, 15.248], [5.596, 5.92, 15.273], [4.335, 0.08, 15.681], [4.429, 10.185, 22.494], [4.741, 2.005, 17.869], [6.786, 1.377, 19.335], [4.328, 8.219, 18.714], [1.098, 2.956, 15.069], [1.846, 1.436, 21.386], [9.683, 6.686, 22.49], [1.547, 8.517, 19.328], [5.727, 4.935, 22.863], [3.796, 6.646, 15.32], [4.43, 6.684, 22.493], [5.682, 3.184, 20.908], [0.549, 10.324, 18.666], [6.342, 1.647, 14.925], [0.751, 3.968, 16.824], [3.285, 8.435, 22.915], [1.509, 8.591, 14.71], [0.478, 1.436, 22.858], [1.056, 1.014, 14.498], [1.814, 1.457, 19.254], [6.262, 6.694, 17.067], [5.34, 6.427, 18.851], [2.957, 10.186, 21.103], [8.206, 10.186, 21.106], [5.726, 8.435, 22.868], [1.778, 10.129, 17.173], [9.511, 7.295, 11.533], [9.852, 0.079, 14.133], [8.652, 7.136, 13.737], [3.357, 9.296, 12.626], [10.254, 5.954, 14.898], [5.045, 5.054, 13.131], [2.379, 3.388, 18.358], [2.041, 4.537, 14.251], [4.425, 4.616, 18.563], [2.918, 4.699, 12.277], [8.733, 5.864, 10.782], [7.096, 3.374, 14.742], [4.636, 4.765, 9.759], [2.68, 2.345, 16.091], [5.191, 10.045, 18.708], [9.889, 1.235, 17.731], [8.571, 0.541, 15.616]]}, "structure_after_r2SCAN": {"cell_angstrom": [10.5, 10.5, 28.0], "elements": "O O O Si O Si Si Si Si O O O Si O O Si O O Si O Si O O Si O Si O Si O Si O O O O O Si O O Si O Si O O O O O O Si O O O O O O O Si O Si Si Si Si O Si O O O O O Si O O O O Hf O Hf Hf O O O O O O O O O Hf Hf O O O Hf O Hf O O O O Hf O Hf O O O Hf O Hf Hf O O O O Hf Hf Hf O Hf Hf O Hf O O O Hf Hf Hf O O O Hf O Hf O O O O O O O O Hf O O O O O Li Ce O O O Ce O O Ce Li Li Li O Ce O O", "tags": "101001111001011111000011000010001111110101010010000100011110101101010100221221221222211121211122222122112111212212211112111122121221112121111222111111111111111111", "positions_angstrom": [[7.332, 7.856, 9.476], [8.64, 5.703, 7.361], [2.442, 9.874, 8.906], [5.654, 4.928, 6.551], [6.681, 10.021, 8.661], [6.338, 1.074, 8.868], [0.636, 2.635, 10.701], [5.855, 8.024, 10.185], [1.582, 4.806, 9.058], [6.353, 4.644, 7.998], [8.553, 8.902, 7.243], [4.466, 3.562, 11.171], [1.719, 0.686, 8.342], [8.96, 9.644, 12.691], [9.575, 2.327, 11.142], [9.717, 9.035, 11.393], [5.216, 1.391, 9.94], [1.526, 3.032, 11.977], [2.967, 1.622, 5.773], [2.766, 3.223, 5.462], [8.082, 9.222, 8.74], [2.188, 3.916, 7.831], [0.82, 9.33, 11.563], [5.317, 2.234, 11.334], [8.873, 7.211, 5.214], [7.969, 4.474, 8.208], [9.904, 9.843, 5.202], [2.728, 4.519, 6.416], [2.773, 5.208, 10.041], [0.227, 0.651, 5.743], [0.451, 7.987, 6.584], [4.494, 1.259, 5.28], [7.586, 5.629, 12.274], [9.22, 9.58, 9.854], [8.2, 4.253, 9.794], [3.136, 8.434, 9.045], [1.254, 1.543, 9.648], [6.132, 7.22, 13.599], [8.563, 2.838, 5.82], [6.908, 2.644, 11.595], [8.208, 5.837, 5.79], [7.74, 1.71, 9.361], [2.876, 1.287, 7.367], [7.837, 3.477, 17.071], [8.455, 3.114, 7.434], [5.592, 3.574, 5.686], [4.782, 1.118, 12.364], [9.53, 8.482, 6.03], [0.432, 0.506, 7.359], [6.58, 5.996, 5.743], [1.726, 0.815, 5.081], [2.626, 7.842, 10.434], [4.114, 5.325, 6.677], [0.811, 6.047, 8.37], [7.326, 1.817, 5.405], [2.158, 8.457, 11.867], [5.636, 9.679, 13.769], [8.79, 2.273, 16.408], [4.875, 9.976, 12.42], [1.43, 6.865, 7.118], [6.063, 6.039, 12.469], [1.761, 5.754, 5.967], [8.133, 2.732, 10.549], [0.428, 3.99, 9.808], [8.563, 4.352, 5.134], [5.748, 9.26, 11.227], [5.712, 1.647, 7.518], [4.744, 8.262, 9.038], [5.797, 2.002, 5.948], [2.052, 7.111, 12.762], [2.737, 7.598, 7.748], [9.898, 2.016, 5.439], [7.956, 3.788, 20.96], [9.429, 10.787, 22.344], [5.432, 4.377, 16.247], [9.431, 3.787, 22.344], [1.592, 9.037, 21.241], [6.656, 8.762, 19.125], [0.225, 5.535, 22.712], [2.705, 7.287, 20.956], [6.63, 5.598, 19.116], [5.426, 7.289, 20.762], [8.284, 2.038, 22.773], [3.033, 5.537, 22.77], [7.954, 7.29, 20.96], [5.488, 6.596, 10.981], [5.967, 3.833, 18.455], [1.706, 7.01, 14.997], [0.224, 9.038, 22.715], [9.004, 6.754, 17.646], [5.425, 10.787, 20.763], [2.272, 10.721, 15.323], [1.238, 7.223, 16.886], [0.315, 7.49, 18.562], [0.179, 3.786, 20.756], [5.473, 2.037, 22.719], [2.707, 3.787, 20.956], [8.285, 9.039, 22.773], [4.179, 3.786, 22.346], [7.605, 5.67, 15.193], [6.842, 2.038, 21.248], [3.032, 2.038, 22.77], [9.522, 9.273, 18.146], [1.319, 5.665, 19.105], [6.844, 5.538, 21.246], [6.605, 10.287, 17.126], [7.778, 8.554, 17.45], [4.527, 2.596, 15.868], [0.176, 10.786, 20.757], [7.876, 8.793, 15.364], [0.177, 7.288, 20.758], [8.286, 5.54, 22.772], [9.23, 5.298, 16.291], [6.84, 9.039, 21.25], [1.594, 5.536, 21.241], [9.345, 3.318, 15.173], [6.517, 10.698, 15.195], [5.492, 6.214, 15.372], [4.327, 0.522, 15.836], [4.176, 10.787, 22.347], [4.349, 2.546, 17.853], [6.52, 2.019, 19.131], [4.095, 8.846, 18.527], [0.869, 3.254, 14.816], [1.593, 2.038, 21.24], [9.43, 7.288, 22.344], [1.352, 9.073, 19.18], [5.474, 5.537, 22.717], [3.579, 6.52, 15.343], [4.177, 7.286, 22.347], [5.428, 3.786, 20.762], [0.376, 10.85, 18.562], [6.119, 2.133, 14.777], [0.643, 4.321, 16.586], [3.032, 9.037, 22.768], [1.761, 8.962, 14.692], [0.224, 2.038, 22.712], [0.812, 1.279, 14.407], [1.593, 2.037, 19.106], [6.021, 7.292, 16.955], [5.065, 7.081, 18.756], [2.704, 10.788, 20.957], [7.953, 10.788, 20.96], [5.472, 9.037, 22.722], [1.654, 10.673, 17.081], [9.462, 7.452, 11.569], [9.635, 0.394, 14.038], [8.448, 7.478, 13.72], [3.336, 9.472, 12.363], [10.098, 6.438, 14.821], [4.975, 5.091, 13.232], [2.209, 3.958, 18.268], [1.708, 4.875, 13.986], [4.112, 5.266, 18.507], [2.875, 4.886, 12.256], [8.61, 6.045, 10.812], [7.134, 3.737, 14.945], [4.648, 4.877, 9.794], [2.612, 2.714, 15.61], [5.005, 10.683, 18.559], [9.786, 1.694, 17.511], [8.364, 1.03, 15.443]]}, "run_times": ["melt and quench of 2 cells with the learned potential PET-MAD, 64 runs (162 atoms): 2,129 to 5,358 s each on 4 vCPUs (AMD EPYC, Intel Xeon).", "r²SCAN relaxation, 128 runs (162 atoms): 332 to 5,263 s each on 16 vCPUs (AMD EPYC, Intel Xeon).", "HSE06 single point, 4 runs (162 atoms): 456 to 1,578 s each on 16 vCPUs (AMD EPYC, Intel Xeon)."]}